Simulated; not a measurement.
{"formula": "ScIr3B2", "space_group": "P6/mmm", "property": "phonon spectrum", "method": {"name": "harmonic phonons by finite displacements in r²SCAN", "program": "Our DFT code for the forces and phonopy 4.13 for the interpolation, with our own scripts for the force constants and sums", "known_error": "In our tests of r²SCAN, 11 of 136 crystals with a measured structure had an imaginary mode, and in 7 crystals whose lowest mode was at 20i to 73i cm⁻¹, VASP's lay within 9 cm⁻¹ of it."}, "notes": ["The force constants are from frozen waves at 9 distinct wavevectors, on a superlattice that is at least 11 Å across.", "Its magnetic state has less symmetry than its space group, as has any distortion that comes with it, which can split modes, and where it makes two kinds of one named point, the softer is listed.", "The electrons are smeared by 0.15 eV, which weakens any anomaly that comes from the Fermi surface.", "The zone's boundary is listed only where a wave doubles the cell.", "The k-points can move a metal's low modes far: in our tests a denser mesh raised one by half in one metal, and made a large imaginary one real in another.", "The spectrum is that of this magnetic state, and weak moments that the real metal lacks could hide an instability.", "The dispersion's lines are in the reciprocal axes of the conventional cell, and run from Γ up to the wave that doubles the primitive cell. A point with * is interpolated, which is least sure for the lowest branches, and can make a real mode imaginary. The moments make some equivalent directions unlike. Each line is only one of those, and its indices don't say which.", "A negative frequency is an imaginary one.", "The values leave out spin–orbit coupling.", "The remaining notes are on the crystal's structure and ground state.", "r²SCAN can give a metal moments that are too large, or that the real one lacks, and can choose the wrong order."], "caution": "Some of these results are doubtful; see the notes after them.", "structure": {"cell": {"a": 5.54, "c": 2.901}, "sites": [["Sc", "1a", 0, 0, 0], ["Ir", "3g", 0.5, 0, 0.5], ["B", "2c", "1/3", "2/3", 0]], "relaxed_in": "r²SCAN", "starting_structure": "a calculated one from the Materials Project"}, "values": {"has_imaginary_modes": true, "most_imaginary_frequency_cm-1": -40, "most_imaginary_at": "Γ", "highest_frequency_cm-1": 822, "optical_frequencies_at_gamma_cm-1": [-40, 98, 98, 114, 115, 136, 137, 139, 262, 394, 395, 516, 681, 689, 690], "frequencies_at_zone_boundary_cm-1": {"M": [-19, 83, 83, 88, 89, 110, 124, 133, 141, 155, 193, 232, 417, 565, 584, 598, 620, 661], "L": [94, 95, 113, 131, 137, 146, 159, 180, 181, 202, 222, 297, 454, 466, 476, 480, 654, 725], "A": [95, 100, 101, 126, 127, 148, 148, 196, 197, 198, 218, 315, 438, 438, 490, 490, 603, 822]}, "dispersion_cm-1": {"(ζ, 0, 0)": {"ζ = 0": [-40, 0, 0, 0, 98, 98, 114, 115, 136, 137, 139, 262, 394, 395, 516, 681, 689, 690], "ζ = 1/8*": [-34, 28, 28, 47, 97, 98, 115, 124, 138, 140, 145, 259, 397, 414, 521, 675, 685, 686], "ζ = 1/4*": [-27, 52, 58, 82, 93, 95, 116, 139, 139, 140, 164, 250, 405, 465, 534, 658, 669, 676], "ζ = 3/8*": [-21, 71, 81, 89, 91, 103, 120, 137, 141, 151, 183, 239, 413, 530, 553, 634, 639, 666], "ζ = 1/2": [-19, 83, 83, 88, 89, 110, 124, 133, 141, 155, 193, 232, 417, 565, 584, 598, 620, 661]}, "(ζ, ζ, 0)": {"ζ = 0": [-40, 0, 0, 0, 98, 98, 114, 115, 136, 137, 139, 262, 394, 395, 516, 681, 689, 690], "ζ = 1/6*": [21, 56, 58, 91, 92, 95, 121, 137, 140, 140, 172, 246, 412, 474, 540, 650, 664, 675], "ζ = 1/4*": [49, 71, 76, 86, 92, 112, 133, 135, 140, 145, 195, 230, 444, 535, 565, 620, 623, 664], "ζ = 1/3*": [67, 68, 80, 88, 88, 117, 131, 140, 141, 146, 213, 214, 470, 575, 577, 592, 592, 659], "ζ = 1/2": [-19, 83, 83, 88, 89, 110, 124, 133, 141, 155, 193, 232, 417, 565, 584, 598, 620, 661]}, "(0, 0, ζ)": {"ζ = 0": [-40, 0, 0, 0, 98, 98, 114, 115, 136, 137, 139, 262, 394, 395, 516, 681, 689, 690], "ζ = 1/8*": [-29, 44, 44, 80, 114, 114, 119, 120, 139, 152, 153, 255, 407, 408, 581, 653, 654, 671], "ζ = 1/4": [46, 73, 74, 126, 126, 139, 139, 145, 177, 177, 188, 239, 442, 442, 564, 564, 645, 702], "ζ = 3/8*": [82, 93, 93, 127, 128, 150, 150, 183, 192, 193, 224, 276, 474, 475, 476, 476, 616, 792], "ζ = 1/2": [95, 100, 101, 126, 127, 148, 148, 196, 197, 198, 218, 315, 438, 438, 490, 490, 603, 822]}}, "density_of_states": {"bin_width_cm-1": 50, "percent_of_modes": [2, 12, 29, 13, 7, 2, 0, 0, 4, 11, 3, 3, 4, 6, 2, 1, 0], "percent_imaginary": 0.5}, "mean_frequency_cm-1": null, "zero_point_energy_meV_per_atom": null, "vibrational_entropy_J_per_K_mol_atoms": null, "isochoric_heat_capacity_J_per_K_mol_atoms": null}, "ground_state": {"method": "r²SCAN", "program": "our DFT code", "energy_above_hull_meV_per_atom": 57, "magnetic_order": "antiferromagnetic", "kind_of_order_is_decided_in_this_method": false}, "notes_on_the_results": {"notes": ["The imaginary modes weren't calculated again with more k-points, although too few can make one where the bands are steep.", "There are imaginary modes at 3 of the 9 wavevectors that were calculated. The lowest calculated mode is 40i cm⁻¹ at Γ. It has 100% of its kinetic energy on Ir, and moves the atoms mostly perpendicular to c. Ir moves furthest. So in r²SCAN the crystal would distort at 0 K, but that functional can invent such a mode in a magnetic metal. In our test it gave a stable ferromagnet (hcp Co) a mode of about 250i cm⁻¹ in two codes, where PBEsol has a real one at 266 cm⁻¹.", "The sums over the modes don't count as values, since they need every mode to be real. With every imaginary mode, which is 0.5% of all, taken as a real one of the same size, the sums over the zone give a mean frequency of 279 cm⁻¹, a zero-point energy of 51.8 meV per atom, and at 298 K an entropy of 27.4 and a heat capacity of 20.7 J/(K·mol of atoms). The lowest gap in the spectrum runs from 315 to 394 cm⁻¹.", "The forces are those of its calculated antiferromagnetic order at 0 K.", "The remaining notes are on the crystal's structure and ground state.", "The magnetic order is undecided, since the lowest states are too close to rank with confidence."]}, "run_times": {"this_property": ["Our DFT code, r²SCAN single point, 46 runs (spin-polarised): from 23 s (12 atoms, 576 k-points) to 8.6 min (48 atoms, 144 k-points) on 16 vCPUs (AMD EPYC), summing to 2.7 h.", "phonopy, phonon spectrum and thermal properties from given force constants (6 atoms): 2 s on 4 vCPUs (Intel Xeon).", "phonopy, phonon density of states from given force constants (6 atoms): 2 s on 4 vCPUs (Intel Xeon).", "phonopy, phonon dispersion from given force constants (6 atoms): 1 s on 4 vCPUs (Intel Xeon).", "Together these used 43 vCPU-hours."]}}